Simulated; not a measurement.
{"formula": "Rb3Tm2BiS6", "space_group": "C2/m", "property": "relaxed structure and formation energy", "method": {"name": "r²SCAN+rVV10", "program": "our DFT code"}, "notes": ["A learned potential took the relaxation's first steps, and DFT finished it. No distortion of lower symmetry was looked for, except any that an order of spins or orbitals brings, so the crystal may be unstable against one.", "The hull is built from a list of measured and predicted phases of these elements, in the same method. Most of those were relaxed by a learned potential and then loosely by DFT, which in a few left the potential's cell as it was.", "A label such as Rb1 counts that element's sites, in the structure's order.", "The formation energy is relative to bcc Rb, hcp Tm (taken without spin, though weak 5d moments would lower that metal by about 25 meV per atom in r²SCAN with 4f frozen), rhombohedral Bi and orthorhombic S₈.", "Our list of phases has no other structure of this formula, so none was compared.", "Tm is calculated as trivalent, with its 4f electrons held in the core, so their moment and levels are left out. Its PAW file is pslibrary's, regenerated with an added f projector that was set by agreement with VASP.", "Holding 4f in the core leaves false steps in formation energy from one lanthanide to the next. The energy above the hull mostly cancels these steps. A frozen 4f shell overstates the lanthanides' contraction. In our r²SCAN tests against measured cells, insulators' volumes were typically 2% too large with Pr or Nd and 1 to 2% too small with Dy to Tm, against 0.5% too large with Y, La or Lu. Tm's empty 4f level may really lie below the conduction band, and narrow the gap.", "Without spin–orbit coupling, the gap in r²SCAN+rVV10 of a compound of Pb, Bi or Po can be far wider than the real one, as it is in PbTe and Bi₂Te₃."], "values": {"formation_energy_eV_per_atom": -1.769, "energy_above_hull_meV_per_atom": 0, "band_gap_eV": 3.03, "gap_is_direct": false, "least_direct_gap_eV": 3.4, "density_g_per_cm3": 5.14, "volume_Å3_per_atom": 26.8, "magnetic_order_without_4f_moments": "none", "dimensions_of_bonding": 3, "is_polar": false, "nearest_neighbours_Å": {"Tm–S": 2.72, "Bi–S": 2.83, "Rb–S": 3.24}, "neighbours": {"Rb1": "6 S (2 at 3.24 and 4 at 3.32 Å) [RbS₆ octahedron, angles 75 to 105°]", "Rb2": "6 S (2 at 3.25, 2 at 3.30 and 2 at 3.32 Å) [RbS₆ octahedron, angles 74 to 106°]", "Tm": "6 S (4 at 2.72 and 2 at 2.73 Å) [TmS₆ octahedron, angles 84 to 93°]", "Bi": "6 S at 2.83 Å [BiS₆ octahedron, angles 85 to 95°]", "S1": "2 Tm at 2.72 Å, 1 Bi at 2.83 Å and 3 Rb (1 at 3.24 and 2 at 3.30 Å)", "S2": "2 Tm at 2.72 and 2.73 Å, 1 Bi at 2.83 Å and 3 Rb (1 at 3.25 and 2 at 3.32 Å)"}, "shortest_distances_of_other_pairs_Å": {"Rb–Rb": 3.95}, "lowest_mixture_of_other_formulas": [{"formula": "RbTmS2", "space_group": "R-3m", "share_of_atoms": 0.667, "formation_energy_eV_per_atom": -2.182, "structure_is_from": "the Materials Project"}, {"formula": "RbBiS2", "space_group": "R-3m", "share_of_atoms": 0.333, "formation_energy_eV_per_atom": -0.934, "structure_is_from": "the Materials Project"}], "energy_above_that_mixture_meV_per_atom": -3}, "structure": {"cell": {"a": 6.995, "b": 12.112, "c": 7.943, "beta": 107.07}, "sites": [["Rb", "2a", 0, 0, 0], ["Rb", "4g", 0, 0.337, 0], ["Tm", "4h", 0, 0.167, 0.5], ["Bi", "2d", 0, 0.5, 0.5], ["S", "4i", 0.2192, 0, 0.6934], ["S", "8j", 0.2376, 0.3274, 0.6948]], "relaxed_in": "r²SCAN+rVV10", "before_relaxation": {"source": "a calculated one from the Alexandria database", "space_group": "C2/m", "cell": {"a": 7.083, "b": 12.266, "c": 8.026, "beta": 107.11}, "sites": [["Rb", "2a", 0, 0, 0], ["Rb", "4g", 0, 0.3363, 0], ["Tm", "4h", 0, 0.1669, 0.5], ["Bi", "2d", 0, 0.5, 0.5], ["S", "4i", 0.2186, 0, 0.692], ["S", "8j", 0.237, 0.3273, 0.6928]]}}, "notes_on_the_results": {"notes": ["Through its 6 S, Tm shares edges with 3 Tm and 3 Bi. Through its 6 S, Bi shares edges with 6 Tm. That count leaves out Rb.", "No moments survive from a start with parallel spins.", "The band gap is indirect, from a point near k = (0.22, 0, −0.11) to the zone-boundary point k = (0, 1, 0). The least direct gap lies at a point near k = (0.37, 0.37, −0.42). Here k is in the reciprocal axes of the conventional cell.", "A further run with spin–orbit coupling gave no result, since in it the electrons did not reach self-consistency."], "on_the_method": {"known_error": "On compounds with a large volume per atom in our tests, it missed measured formation enthalpies by 0.06 eV per atom and volumes by 1.7% on average. Its competing phases and elements may have used any of our builds. Put on one zero, their energies agreed within 0.13 meV per atom in nine of ten, but about one magnetic run in fifty ended in another state."}}, "run_times": {"relaxation_and_ground_state": ["The learned potential PET-OMat, first guess at the structure, which DFT may not use (12 atoms): 12 s on 4 vCPUs (AMD EPYC).", "Our DFT code, r²SCAN+rVV10 single point (12 atoms, 30 k-points, spin-polarised): 22 s on 4 vCPUs (Intel Xeon).", "Our DFT code, r²SCAN+rVV10 single point (12 atoms, 135 k-points): 12 s on 16 vCPUs (Intel Xeon).", "Our DFT code, r²SCAN+rVV10 relaxation (12 atoms, 30 k-points, 5 steps): 9 s on 16 vCPUs (Intel Xeon).", "Our DFT code, r²SCAN+rVV10 single point with band energies, 2 runs (12 atoms, 30 k-points): 13 s (bands at 78 k-points) and 17 s (bands at 50 k-points) on 16 vCPUs (Intel Xeon).", "Our DFT code, r²SCAN+rVV10 single point with band energies, 2 runs (12 atoms, 30 k-points, bands at 17 k-points): 18 to 31 s each on 4 vCPUs (Intel Xeon)."]}}